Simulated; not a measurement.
{"formula": "Y5Sc4", "space_group": "I4/mmm", "property": "optical response and colour of a metal", "method": {"name": "r²SCAN", "program": "dft", "known_error": "In our tests on 21 metals, its reflectance near 633 nm missed the measured one by 4 percentage points in the median, but by 19 to 28 in copper, TiN and AuAl₂, and in an earlier test by 38 in VN."}, "notes": ["The spectrum is that of independent particles, without local fields or spin–orbit coupling. The free electrons' damping isn't calculated, but taken as 0.1 eV. The transitions between bands are smeared by 0.1 eV, and their lifetimes, which would smooth peaks and dips, are left out.", "A reflectance is a flat surface's at normal incidence, and the colour is that of its mirror reflection in daylight. They and ε are means over polarisations. The film is free-standing and has that mean ε, and the sunlight is AM1.5G. The sphere is far smaller than the wavelength, and a value for a range is a mean over photon energy.", "These are the figures of the magnetic order that is given, and can change much with that order. The plasma energy and colour can be far off if the moments are false.", "The lowest plasmon is taken as the first energy at which ε₁ rises through zero with an ε₂ under 2, or under 5 if that zero is sharp. The strongest peak of energy loss can lie far higher. Over 8 eV ε₁ often grazes zero, so the plasmon can be many eV wide, and another zero could have counted. Its energy hasn't been tested against measurement.", "The remaining notes are on the crystal's structure and ground state.", "r²SCAN can give a metal moments that are too large, or that the real one lacks, and can choose the wrong order."], "caution": "The crystal's structure or ground state is in some doubt; see the notes after the results.", "structure": {"cell": {"a": 10.417, "c": 4.931}, "sites": [["Y", "2a", 0, 0, 0], ["Y", "8h", 0.3294, 0.3294, 0], ["Sc", "8i", 0.3471, 0, 0]], "relaxed_in": "r²SCAN", "starting_structure": "a calculated one from the Alexandria database"}, "values": {"unscreened_plasma_energy_of_free_electrons_eV": 2.06, "least_unscreened_plasma_energy_over_polarisations_eV": 1.89, "polarisation_of_plasmon_and_onset": "along c", "lowest_plasmon_eV": 12.33, "interband_onset_eV": null, "reflectance_percent": {"450 nm": 47, "550 nm": 51, "633 nm": 55, "650 nm": 55}, "permittivity_at_633_nm": {"ε1": -3.8, "ε2": 16}, "interband_ε2": {"0.5 eV": 55, "0.75 eV": 37, "1 eV": 30, "1.25 eV": 25, "1.5 eV": 22, "2 eV": 15, "3 eV": 8.7, "5 eV": 3.9}, "plasmonic_quality_−ε1/ε2_at_633_nm": 0.24, "colour_CIELAB": {"L*": 77, "a*": 1, "b*": 4, "C*": 5}, "sunlight_absorbed_by_an_opaque_piece_percent": 44, "daylight_through_a_10_nm_film_percent": 33, "width_of_hyperbolic_range_eV": 0.0, "absorption_of_a_small_sphere_in_water_um2_per_um3": {"400 to 700 nm": 23, "700 to 1350 nm": 6.3}, "mean_interband_ε2_from_800_to_2500_nm": 32}, "ground_state": {"method": "r²SCAN", "program": "dft", "energy_above_hull_meV_per_atom": 95, "magnetic_order": "ferrimagnetic", "kind_of_order_is_decided_in_this_method": false}, "notes_on_the_results": {"notes": ["The free electrons' plasma energy is 2.06 eV (1.9 across c and 2.4 along c). The plasmon is given for light polarised along c, where the crystal conducts best. That polarisation's ε₁ first rises through zero at 0.65 eV, but with an ε₂ of 40 that is too damped to count as a plasmon. The lowest zero that is sharp, or has little loss, is the plasmon at 12.33 eV. By axis, the lowest plasmons are: 5.69 eV (a zero at 1.03 eV is too damped) across c and none under 8 eV (a zero at 0.65 eV is too damped) along c.", "Up to 8 eV, the mean ε₂ of the transitions between bands has a local peak of 3.9 at 7.1 eV. For light polarised along c, the ε₂ of the transitions between bands is already over 1 at 0.3 eV, the lowest energy that is looked at, so no onset is given. A clear window, in which it stays under 1 just above the plasmon, is looked for only where the plasmon lies under 5 eV.", "At 633 nm, depending on the polarisation, it reflects 56% across c and 53% along c, a contrast of 3 points.", "The absorption of a small sphere of it in water has no strong, clear peak between 0.5 and 5 eV, but rises to 117 μm² per μm³ by 5 eV. The sphere's plasmon needs ε₁ near −3.5 and a small ε₂.", "From 5.69 eV to 6.22 eV, ε₁ is negative for one polarisation and positive for another, and that is the widest of several such stretches. But to count as hyperbolic it has to be larger in size than ε₂ in both, and no such range is 0.05 eV wide. Within that stretch it comes nearest at 5.80 eV, where ε is 0.46 + 3.0i across c and −0.88 + 3.0i along c.", "The remaining notes are on the crystal's structure and ground state.", "Another structure of this formula, one from Alexandria in space group P6_3/mcm, lies 16 meV per atom below the crystal.", "The magnetic order is undecided, since the lowest states are too close to rank with confidence."]}, "run_times": {"this_property": ["r²SCAN single point with independent-particle optics (9 atoms, 320 k-points, 80-point k-mesh for the optics, 172 bands, k·p interpolation between the k-points, spin-polarised): 2.2 min on 4 vCPUs (AMD EPYC)."]}}